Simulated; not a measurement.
{"formula": "MgSb2O6", "space_group": "P4_2/mnm", "property": "core-level shift in X-ray photoemission", "of": {"line": "Mg 2p", "reference": "magnesium, in space group 194"}, "method": {"name": "r²SCAN without spin–orbit coupling, with a core electron taken out of one atom in a supercell of 72 atoms, and the valence electrons relaxed (ΔSCF). Our own script subtracts the reference crystal's result", "program": "VASP 6.6.1, with our DFT code and pydefect 0.10.1 for a charged supercell's images", "known_error": "In our tests on 16 lines of oxides with a gap, 11 shifts were 0.4 to 1.5 eV above the measured ones, by 1.1 on average, and the others, which were Ti's and those of the narrow-gap Bi₂O₂Se, were up to 0.8 below them."}, "notes": ["The hole leaves the supercell charged. The screening part includes a correction of +0.58 eV for its periodic images, with the electrons' permittivity of 3.7 to 4.0 that our DFT code gives in r²SCAN.", "Where Mg is bonded to oxygen or fluorine, as here, its line is less sure than usual. In our tests on oxides, a second code's shifts differed from VASP's by 0.3 to 0.5 eV.", "Counted from the valence band's top, as the known error's measurements of such crystals are too, a shift tells as much of that top as of the atom's charge. Counted from the Fermi level, as most spectra are, the line would lie higher by up to that top's real distance from the conduction band. The top is r²SCAN's, whose error differs between kinds of state, so a small shift between two crystals with unlike tops may be the functional's.", "A positive shift is a higher binding energy than the reference's. The initial-state part is from the level's depth in the ground state, and the screening part is positive where the hole is screened less well than in the reference. Satellites, vibrations and surfaces are left out.", "The level's depth is from the crystal's own cell, and the screening part from two runs of the supercell with the same settings, with the hole and without. There the hole's atom is a species of its own, and the others may have softer PAW files.", "The reference was calculated at its measured structure.", "The remaining notes are on the crystal's structure and ground state.", "The gap in r²SCAN is typically 20 to 30% too narrow, by our tests."], "values": {"binding_energy_from_the_valence_band_top_eV": 47.75, "binding_energy_shift_eV": -1.75, "initial_state_part_eV": -4.0, "screening_part_eV": 2.25, "counted_from": "the valence band's top", "reference_counted_from": "the Fermi level"}, "structure": {"cell": {"a": 4.668, "c": 9.264}, "sites": [["Mg", "2a", 0, 0, 0], ["Sb", "4e", 0, 0, 0.3323], ["O", "4f", 0.3101, 0.3101, 0], ["O", "8j", 0.3016, 0.3016, 0.328]], "relaxed_in": "r²SCAN", "starting_structure": "a measured one from the Crystallography Open Database"}, "ground_state": {"method": "r²SCAN", "program": "our DFT code", "energy_above_hull_meV_per_atom": 0, "magnetic_order": "none"}, "run_times": {"this_property": ["Our DFT code, r²SCAN DFPT permittivity and Born charges with their ground state (18 atoms, 100 k-points, further k-points of its own for the field's response): 20 s on 16 vCPUs (AMD EPYC).", "pydefect, image-charge correction: 1 s on 4 vCPUs (Intel Xeon).", "Its runs, timed or not, include those on its reference."]}}